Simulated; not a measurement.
{"formula": "La2AgInTe5", "space_group": "Cmc2_1", "property": "refractive index and optical absorption", "method": {"name": "r²SCAN+rVV10 by independent particles, moved to HSE06's gap, without excitons, local fields, phonons or spin–orbit coupling", "program": "dft", "known_error": "In our tests on 54 crystals with direct gaps over 1.2 eV, it missed the refractive index measured below the gap by 3% on average, while Abbe numbers were about a quarter too high, and absorption near the edge was often only half the measured."}, "notes": ["If p, d or f levels of Te form a band edge, spin–orbit coupling mixes them, which can brighten a weak or forbidden transition, though not one that parity forbids. r²SCAN+rVV10 misplaces the f levels of La, so the transitions from or to them are unreliable.", "The onsets share the error of HSE06's gap. In our tests on 80 compounds of Cu or Ag, HSE06 missed the measured gap by 0.35 eV on average, and was usually too narrow.", "Coordinates of k are in the reciprocal axes of the conventional cell.", "The remaining notes are on the crystal's structure and ground state.", "r²SCAN+rVV10 puts Cu's and Ag's filled d levels too high, so such a compound's gap is typically 0.6 to 1.1 eV too narrow, and can close."], "caution": "Some of these results are doubtful; see the notes after them.", "values": {"refractive_index_at_long_wavelengths": 3.41, "electronic_permittivity": 11.7, "refractive_index_at_589_nm": 4.14, "refractive_index_at_589_nm_by_polarisation": {"along a": 4.18, "along b": 4.22, "along c": 4.01}, "birefringence_at_long_wavelengths": 0.136, "birefringence_at_589_nm": 0.209, "abbe_number": null, "onset_of_direct_absorption_at_1_per_μm_eV": 1.36, "onset_above_band_gap_eV": 0.31, "onset_of_direct_absorption_at_10_per_μm_eV": 1.79, "direct_absorption_at_589_nm_per_μm": 18, "efficiency_of_an_ideal_solar_cell_0.5_μm_thick_by_direct_absorption_percent": 24.2}, "structure": {"cell": {"a": 4.433, "b": 19.508, "c": 12.926}, "sites": [["Ag", "4a", 0, 0.226, 0], ["La", "4a", 0, 0.1202, 0.279], ["La", "4a", 0, 0.1243, 0.658], ["In", "4a", 0, 0.4103, 0.4492], ["Te", "4a", 0, 0.0353, 0.0525], ["Te", "4a", 0, 0.298, 0.6387], ["Te", "4a", 0, 0.2988, 0.3139], ["Te", "4a", 0, 0.3657, 0.97], ["Te", "4a", 0, 0.49, 0.2591]], "relaxed_in": "r²SCAN+rVV10", "starting_structure": "a calculated one from the Alexandria database"}, "ground_state": {"method": "r²SCAN+rVV10", "program": "dft", "energy_above_hull_meV_per_atom": 49, "magnetic_order": "none"}, "notes_on_the_results": {"notes": ["Every transition is moved up by 0.33 eV, which makes the least direct gap 1.26 eV, as in HSE06. The band gap in HSE06 is 1.05 eV, and without phonons nothing is absorbed between the two.", "The transition across r²SCAN+rVV10's least direct gap, at a point near k = (0, 0, 0.11), is weak: its Kane energy 2|p|²/m is 0.35 eV, as a mean over polarisations (0.00 along a, 1.0 along b and 0.00 along c). The first transition at that point whose mean Kane energy is 1 eV or more lies 0.14 eV higher.", "The polarisations' onsets lie close together: their spread, from where one reaches 1 per μm to where all do, is 0.08 eV.", "Up to 8 eV, the mean ε₂, smoothed by 0.1 eV, has a peak of 14 at 3.9 eV.", "Light of 589 nm lies above the direct gap, so the index there is the real part of a complex one, which we haven't tested and which can change fast with the wavelength. The mean index rises by 0.1708 from 656 to 486 nm, for an Abbe number of 18.4, which doesn't count, since the crystal absorbs at or near those wavelengths.", "Sunlight (AM1.5G) offers 45.7 mA/cm² above the band gap of 1.05 eV, of which a film 500 nm thick on a mirror, with no reflection at its front, absorbs 35.0 by direct transitions. With only the radiative loss of a perfect absorber with that gap, a film's efficiency would be 24.2%.", "Spin–orbit coupling, which is left out, narrows the least direct gap by 0.24 eV, and may move the onsets by as much."]}, "run_times": {"this_property": ["HSE06 single point with band energies (18 atoms, 24 k-points, bands at 4 k-points): 50 s on 32 vCPUs (AMD EPYC).", "HSE06 single point (18 atoms, 24 k-points): 46 s on 32 vCPUs (AMD EPYC).", "r²SCAN+rVV10 single point with independent-particle optics (18 atoms, 81 k-points, 280 bands, k·p interpolation between the k-points): 92 s on 16 vCPUs (AMD EPYC).", "r²SCAN+rVV10 single point with independent-particle optics (18 atoms, 81 k-points, 1 k-point for the optics, 77 empty bands): 63 s on 16 vCPUs (AMD EPYC).", "Together these used 93 vCPU-minutes."]}}